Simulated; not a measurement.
{"reaction": "YCp3 + NH3 → YCp2(NH2) + CpH", "what": "Exchange of Cp in tris(cyclopentadienyl)yttrium with NH3, in the gas", "ligands": {"Cp": "cyclopentadienyl", "NH2": "amido"}, "about": "Each species is calculated as one uncharged molecule in vacuum, in its lowest form found, whatever its form in a real solid, liquid or vapour. Molecules are chosen to fill series, and some have never been made.", "series": ["Exchange of Cp in MCp3 with NH3, in the gas", "Exchange of X in YX3 with NH3, in the gas", "Exchange of Cp in YCp3 with a co-reactant, in the gas"], "method": {"program": "The DFT code, in Gaussian basis sets, with all electrons and scalar relativity (X2C).", "structures": "Shapes, conformers and spins were searched with the learned potential OrbMol-v2. The lowest few of each spin were then relaxed in PBE0-D3(BJ), which also gave the harmonic vibrations. That used x2c-TZVPPall on C and H, and the energies' basis on other atoms.", "energies": "Single points on those structures, each with a search for lower electronic states, in x2c-TZVPPall (quadruple zeta from K on) with added diffuse functions, and with no counterpoise correction. Open shells are unrestricted, and so is a singlet where that lowers it. Each species has the spin that is lowest in ωB97M-V, which is the main method. ωB97M(2) is a double hybrid.", "CCSD(T)": "On restricted Hartree–Fock orbitals, in x2c-TZVPPall, plus MP2's change on going to x2c-QZVPPall with added diffuse functions. Hf to Hg instead have cc-pwCVTZ-PP and cc-pwCVQZ-PP, with core potentials. The valence is correlated, with any shells just under it, and the rest is frozen. It isn't extrapolated to a complete basis.", "thermal_terms": "An ideal gas at 1 bar, of rigid rotors with PBE0-D3(BJ)'s unscaled harmonic vibrations. The entropy of modes under about 100 cm⁻¹ is damped by Grimme's formula. Only one conformer counts, so entropies and free energies of floppy molecules are rough. All the methods share these terms, and the spin–orbit shift.", "charges_and_bond_orders": "Intrinsic charges and spin populations come from the DFT code's own form of intrinsic atomic orbitals, and bond orders are Wiberg–Mayer indices in similar orbitals.", "spin_orbit_coupling": "Its shift is that of self-consistent two-component PBE0, in a triple-zeta basis with spin–orbit core potentials on heavy atoms. A light degenerate radical has its first-order lowering instead, and a free F, Cl or Br atom has its hydride's shift plus that lowering (an atom's from the DFT code's built-in PBE atom)."}, "check_against_measurements": "This reaction counts as unchecked, as the check had too few cases like it. On 30 measured exchange enthalpies (nearly all the mean, per ligand, of replacing all of a centre's halides, methyls or hydrides with HF or water), ωB97M-V is off by a mean of 5 kJ/mol (11%), and passes the marks that were set beforehand.", "check_of_the_search": "Of 139 random reactions that were searched again, with 2.5 times the effort and other random starts, 0 of 263 species and 2 of 32 saddles came out over 4 kJ/mol lower. The largest fall in a barrier was 41 kJ/mol (13%). The reaction enthalpies moved by a mean of 0.1 kJ/mol (0.04%). That leaves out 1 whose repeat hadn't ended.", "products_less_reactants": {"enthalpy_at_298_K_kJ_per_mol": {"ωB97M-V": 89.1, "PBE0-D3(BJ)": 86.1, "r²SCAN-D4": 83.1, "ωB97M(2)": 91.3, "CCSD(T)": 86.0}, "agreement": "The 5 values agree on its sign. They span 8 kJ/mol, or 9% of ωB97M-V's.", "its_parts_kJ_per_mol": {"ωB97M-V electronic energy": 95.5, "spin–orbit shift": 0.0, "PBE0-D3(BJ) zero-point energy": -4.3, "heating to 298 K": -2.1}, "PBE0-D3(BJ)_entropy_at_298_K_J_per_mol_K": 53, "ωB97M-V_Gibbs_energy_at_1_bar_kJ_per_mol": {"298 K": 73, "500 K": 63, "700 K": 52}, "D3(BJ)_dispersion's_part_of_PBE0's_value_kJ_per_mol": 16.8}, "barrier": {"path": "One step, in the reactant's spin, in which one molecule of the co-reactant binds to the centre, and passes a hydrogen to the leaving ligand's donor atom. No other mechanism was searched, and one may be faster. Any complex of the two reactants isn't calculated here. Where a Lewis acid meets a base such as NH3 or H2O, the barrier from their complex can be higher by 100 kJ/mol or more.", "search": "It's the lowest found in 32 tries with the learned potential OrbMol-v2, refined in PBE0-D3(BJ). Only the potential's own saddle, which lies close by, was followed downhill to both sides.", "check_against_measurements": "This kind of step is unchecked, as the check had no such case. A check on 9 measured activation energies (of β-hydride elimination from alkyls of B, Al and Ga, and of the decay of SiH4, Si2H6 and GeH4) missed its marks, as only 5 gave a saddle in PBE0. With ωB97M-V added for such saddles, 9 of the same cases give one, and ωB97M-V is off by a mean of 10 kJ/mol (6.3%), and most on Si2H6, whose saddle lies under its products. Its changes between like molecules are 83% off, and too few are clear for a verdict.", "notes": ["In enthalpy the saddle lies below the separate products, so parting those takes more than this barrier."], "from_the_separate_reactants_to_the_saddle_without_tunnelling": {"enthalpy_at_298_K_kJ_per_mol": {"ωB97M-V": 68.8, "PBE0-D3(BJ)": 54.9, "r²SCAN-D4": 46.2, "ωB97M(2)": 70.9, "CCSD(T)": 66.8}, "agreement": "The 5 values agree on its sign. They span 25 kJ/mol, or 36% of ωB97M-V's.", "its_parts_kJ_per_mol": {"ωB97M-V electronic energy": 81.0, "spin–orbit shift": 0.0, "PBE0-D3(BJ) zero-point energy": -8.5, "heating to 298 K": -3.7}, "PBE0-D3(BJ)_entropy_at_298_K_J_per_mol_K": -134, "ωB97M-V_Gibbs_energy_at_1_bar_kJ_per_mol": {"298 K": 109, "500 K": 137, "700 K": 165}, "D3(BJ)_dispersion's_part_of_PBE0's_value_kJ_per_mol": -13.2}, "saddle_in_PBE0-D3(BJ)": {"imaginary_wavenumber_cm⁻¹": 691, "breaking": [{"bond": "N–H", "length_Å": 1.586, "order": 0.27}, {"bond": "Y–C", "length_Å": 3.662, "order": 0.0}], "forming": [{"bond": "C–H", "length_Å": 1.257, "order": 0.55}, {"bond": "Y–N", "length_Å": 2.257, "order": 0.68}], "moving_hydrogen's_intrinsic_charge_e": 0.26, "centre's_intrinsic_charge_e": 1.25, "atoms_Å": "Y 0.000 0.000 0.000; C 0.246 2.579 2.588; C -0.525 2.741 1.369; C 0.353 2.824 0.315; C 1.697 2.873 0.840; C 1.632 2.795 2.197; H -0.142 2.886 3.553; H -1.602 2.727 1.308; H 0.082 2.938 -0.730; H 2.595 2.944 0.244; H 2.473 2.768 2.875; C -2.103 -0.225 -1.571; C -2.489 0.709 -0.590; C -2.579 0.036 0.645; C -2.253 -1.317 0.427; C -1.957 -1.480 -0.941; H -1.965 -0.023 -2.623; H -2.693 1.756 -0.761; H -2.850 0.477 1.593; H -2.235 -2.095 1.176; H -1.689 -2.405 -1.427; C 1.353 -1.724 -1.455; C 2.164 -1.473 -0.329; C 2.613 -0.141 -0.401; C 2.084 0.431 -1.577; C 1.308 -0.546 -2.230; H 0.874 -2.661 -1.695; H 2.398 -2.180 0.454; H 3.241 0.358 0.320; H 2.258 1.439 -1.926; H 0.783 -0.422 -3.165; N 0.343 -0.219 2.220; H 0.261 1.323 2.584; H -0.356 -0.626 2.830; H 1.241 -0.510 2.588"}}, "rates": {"method": "Transition-state theory for this one path, with no tunnelling or recrossing, for a free precursor molecule in 100 Pa of the co-reactant. It's capped where the step or its reverse would outrun the collisions of hard spheres 5 Å across. Where the two bind by over about 90 kJ/mol, most of the precursor can be held as their complex, and reacts more slowly than this. It's the forward rate alone, in the high-pressure limit, so a small molecule at a reactor's pressure can be far slower, and a surface far faster. The rates aren't checked against measurements, and an error of 10 kJ/mol changes one 8-fold at 300 °C. The methods share their entropies, whose error can be tenfold too, and isn't in the spread.", "200 °C": {"log10_of_the_rate_per_s": {"ωB97M-V": -4.7, "PBE0-D3(BJ)": -3.2, "r²SCAN-D4": -2.3, "ωB97M(2)": -5.0, "CCSD(T)": -4.5}, "spread_across_methods_in_powers_of_ten": 2.7, "in_ωB97M-V": {"set_by": "the saddle", "ΔH_kJ_per_mol": 70, "log10_of_the_prefactor_of_exp(−ΔH/RT)_per_s": 3.0}}, "300 °C": {"log10_of_the_rate_per_s": {"ωB97M-V": -3.4, "PBE0-D3(BJ)": -2.1, "r²SCAN-D4": -1.3, "ωB97M(2)": -3.6, "CCSD(T)": -3.2}, "spread_across_methods_in_powers_of_ten": 2.2, "in_ωB97M-V": {"set_by": "the saddle", "ΔH_kJ_per_mol": 71, "log10_of_the_prefactor_of_exp(−ΔH/RT)_per_s": 3.1}}, "400 °C": {"log10_of_the_rate_per_s": {"ωB97M-V": -2.4, "PBE0-D3(BJ)": -1.3, "r²SCAN-D4": -0.6, "ωB97M(2)": -2.6, "CCSD(T)": -2.2}, "spread_across_methods_in_powers_of_ten": 1.9, "in_ωB97M-V": {"set_by": "the saddle", "ΔH_kJ_per_mol": 72, "log10_of_the_prefactor_of_exp(−ΔH/RT)_per_s": 3.2}}}, "species": [{"species": "YCp3", "name": "tris(cyclopentadienyl)yttrium", "formula": "C15H15Y", "spin": "singlet", "starts_relaxed": {"by the learned potential": 32, "by DFT, until clearly higher": 1}, "in_PBE0-D3(BJ)": {"bonds_to_the_centre": [{"ligand": "Cp", "count": 3, "binds": "by 5 of its 5 possible donor atoms", "distances_Å": {"Y–C": [2.656, 2.656, 2.673, 2.674, 2.71]}, "sum_of_those_bonds'_orders": 0.99, "ligand's_intrinsic_charge_e": -0.42}], "angles_degrees": {"Cp–Y–Cp": [120]}, "centre's_charge_e": {"intrinsic": 1.26, "Bader": 1.95}, "dipole_moment_D": 0.0, "highest_filled_level_eV": -5.59, "orbital_gap_eV": 4.24, "zero_point_energy_kJ_per_mol": 661.1, "entropy_at_298_K_J_per_mol_K": 484, "strongest_harmonic_infrared_bands_[cm⁻¹,km/mol]": [[229, 22], [281, 79], [793, 476], [804, 174], [1041, 89]], "atoms_Å": "Y 0.000 0.000 0.000; C 0.052 1.535 2.188; C -0.805 2.228 1.315; C -0.048 2.664 0.214; C 1.295 2.279 0.428; C 1.357 1.582 1.646; H -0.228 1.089 3.132; H -1.864 2.375 1.453; H -0.419 3.237 -0.625; H 2.125 2.491 -0.228; H 2.243 1.162 2.096; C -2.144 -0.526 -1.505; C -2.591 0.342 -0.482; C -2.529 -0.355 0.735; C -2.044 -1.657 0.468; C -1.835 -1.766 -0.918; H -2.096 -0.293 -2.560; H -2.926 1.358 -0.619; H -2.809 0.028 1.704; H -1.906 -2.444 1.195; H -1.474 -2.639 -1.436; C 1.263 -2.271 -0.556; C 2.141 -1.571 0.303; C 2.639 -0.459 -0.398; C 2.040 -0.441 -1.670; C 1.200 -1.574 -1.773; H 0.740 -3.185 -0.316; H 2.419 -1.867 1.305; H 3.338 0.268 -0.017; H 2.227 0.284 -2.449; H 0.621 -1.854 -2.639"}}, {"species": "NH3", "name": "ammonia", "formula": "H3N", "smiles": "N", "spin": "singlet"}, {"species": "YCp2(NH2)", "name": "amidobis(cyclopentadienyl)yttrium", "formula": "C10H12NY", "spin": "singlet", "starts_relaxed": {"by the learned potential": 32, "by DFT, until clearly higher": 2}, "in_PBE0-D3(BJ)": {"bonds_to_the_centre": [{"ligand": "Cp", "count": 2, "binds": "by 5 of its 5 possible donor atoms", "distances_Å": {"Y–C": [2.632, 2.633, 2.636, 2.636, 2.641]}, "sum_of_those_bonds'_orders": 0.99, "ligand's_intrinsic_charge_e": -0.43}, {"ligand": "NH2", "count": 1, "distances_Å": {"Y–N": 2.149}, "bond_order": 1.0, "relaxed_force_constant_N_per_m": 231, "ligand's_intrinsic_charge_e": -0.4}], "angles_degrees": {"Cp–Y–Cp": [137], "Cp–Y–N": [111]}, "centre's_charge_e": {"intrinsic": 1.26, "Bader": 2.0}, "dipole_moment_D": 0.34, "highest_filled_level_eV": -6.39, "orbital_gap_eV": 5.27, "zero_point_energy_kJ_per_mol": 503.7, "entropy_at_298_K_J_per_mol_K": 456, "strongest_harmonic_infrared_bands_[cm⁻¹,km/mol]": [[513, 112], [542, 94], [790, 378], [1038, 72], [1546, 55]], "atoms_Å": "Y 0.000 0.000 0.000; C -2.191 1.326 -0.610; C -1.637 0.926 -1.848; C -0.430 1.627 -2.029; C -0.236 2.461 -0.905; C -1.330 2.282 -0.035; H -3.130 0.986 -0.195; H -2.063 0.209 -2.533; H 0.231 1.542 -2.879; H 0.589 3.143 -0.754; H -1.483 2.789 0.906; C -0.398 -0.931 2.433; C 0.689 -1.673 1.920; C 1.781 -0.797 1.771; C 1.370 0.489 2.191; C 0.027 0.401 2.610; H -1.374 -1.324 2.680; H 0.683 -2.726 1.683; H 2.761 -1.063 1.403; H 1.987 1.376 2.221; H -0.570 1.211 3.001; N 0.644 -1.504 -1.393; H 1.176 -2.339 -1.186; H 0.475 -1.514 -2.391"}}, {"species": "CpH", "name": "cyclopentadiene", "formula": "C5H6", "smiles": "C1=CCC=C1", "spin": "singlet"}], "run_times": ["search over shapes, conformers and spins, with the learned potential OrbMol-v2, 4 runs (4 to 31 atoms): 11 to 193 s each on 4 vCPUs (AMD EPYC, Intel Xeon).", "PBE0-D3(BJ) relaxations and vibrations, in the DFT code, 2 runs (24 to 31 atoms): 176 to 228 s each on 16 vCPUs (AMD EPYC).", "single points in four functionals, with PBE0's charges and bond orders, in the DFT code, 3 runs (24 to 35 atoms): 99 to 206 s each on 16 vCPUs (AMD EPYC).", "PBE0-D3(BJ) relaxations and vibrations, in the DFT code, 2 runs (4 to 11 atoms): 7 to 23 s each on 4 vCPUs (AMD EPYC).", "single points in four functionals, with PBE0's charges and bond orders, in the DFT code, 2 runs (4 to 11 atoms): 15 to 40 s each on 4 vCPUs (AMD EPYC).", "PBE0 single points without and with spin–orbit coupling, in the DFT code, 2 runs (31 to 35 atoms): 19 to 23 s each on 16 vCPUs (AMD EPYC).", "CCSD(T) in a triple-zeta basis, and MP2 in a quadruple-zeta one, in the DFT code (31 atoms): 110 s on one H200.", "PBE0 single points without and with spin–orbit coupling, in the DFT code, 2 runs (4 to 11 atoms): 3 to 6 s each on 4 vCPUs (AMD EPYC).", "CCSD(T) in a triple-zeta basis, and MP2 in a quadruple-zeta one, in the DFT code (4 atoms): 3 s on 4 vCPUs (AMD EPYC).", "PBE0 single points without and with spin–orbit coupling, in the DFT code (24 atoms): 21 s on 8 vCPUs (AMD EPYC).", "CCSD(T) in a triple-zeta basis, and MP2 in a quadruple-zeta one, in the DFT code, 2 runs (24 to 35 atoms): 36 to 144 s each on one H100.", "CCSD(T) in a triple-zeta basis, and MP2 in a quadruple-zeta one, in the DFT code (11 atoms): 24 s on 8 vCPUs (AMD EPYC).", "search for the saddle point, with the learned potential OrbMol-v2 (35 atoms): 1,454 s on 4 vCPUs (AMD EPYC).", "PBE0-D3(BJ) saddle search and vibrations, in the DFT code (35 atoms): 241 s on 16 vCPUs (AMD EPYC)."]}